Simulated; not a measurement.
{"formula": "Nb2Pd9Zn", "space_group": "P4/mmm", "property": "electric field gradients and quadrupole couplings", "method": {"name": "r²SCAN", "program": "our DFT code", "known_error": "In our tests on 74 crystals, 83 quadrupole couplings of various elements lay typically 10% from the measured ones, and within 25% four times in five, though small ones can be far off."}, "notes": ["The gradients are for atoms at rest. Vzz is the tensor's principal value of largest size. A coupling is the size of eQVzz/h, for the isotope's tabulated quadrupole moment Q (Stone, IAEA, INDC(NDS)-0833, 2021). A site's number counts its element's sites in the structure's order."], "caution": "Some of these results are doubtful; see the notes after them.", "values": {"sites": {"Nb": {"Vzz_1e21_V_per_m2": 1.39, "asymmetry": 0.0, "Vzz_axis": "along c", "isotope": "93Nb", "quadrupole_coupling_size_MHz": 10.8, "highest_NQR_line_MHz": 1.8}, "Pd1": {"Vzz_1e21_V_per_m2": -5.74, "asymmetry": 0.0, "isotope": "105Pd", "quadrupole_coupling_size_MHz": 91.5, "highest_NQR_line_MHz": 27.5}, "Pd2": {"Vzz_1e21_V_per_m2": -7.2, "asymmetry": 0.02, "isotope": "105Pd", "quadrupole_coupling_size_MHz": 115, "highest_NQR_line_MHz": 34.5}, "Pd3": {"Vzz_1e21_V_per_m2": -8.07, "asymmetry": 0.0, "isotope": "105Pd", "quadrupole_coupling_size_MHz": 129, "highest_NQR_line_MHz": 38.6}, "Pd4": {"Vzz_1e21_V_per_m2": -8.91, "asymmetry": 0.31, "isotope": "105Pd", "quadrupole_coupling_size_MHz": 142, "highest_NQR_line_MHz": 41.9}, "Zn": {"Vzz_1e21_V_per_m2": 0.59, "asymmetry": 0.0, "isotope": "67Zn", "quadrupole_coupling_size_MHz": 1.73, "highest_NQR_line_MHz": 0.518}}}, "structure": {"cell": {"a": 3.92, "c": 11.748}, "sites": [["Nb", "2g", 0, 0, 0.3245], ["Pd", "1c", 0.5, 0.5, 0], ["Pd", "2e", 0, 0.5, 0.5], ["Pd", "2h", 0.5, 0.5, 0.3356], ["Pd", "4i", 0, 0.5, 0.1683], ["Zn", "1a", 0, 0, 0]], "relaxed_in": "r²SCAN", "starting_structure": "a calculated one from the Alexandria database"}, "ground_state": {"method": "r²SCAN", "program": "our DFT code", "energy_above_hull_meV_per_atom": 16, "magnetic_order": "none"}, "notes_on_the_results": {"notes": ["By Löwdin's projections, Nb's d orbitals hold 4.04 electrons, and dxy + dx²−y² − (dxz + dyz)/2 − dz² is +0.09, with z along the axis of Vzz. These counts move charge from anions to cations, so they compare only between sites with like neighbours, and to about 0.03 electron. A positive imbalance makes Vzz more positive, but uneven p orbitals, which aren't counted, often outweigh it.", "The gradient at Pd1, Pd2, Pd3 and Pd4 is what is left of large parts that cancel. In our repeats of gradients over 0.3 × 10²¹ V/m² that passed our other checks, our DFT code's and VASP's sizes differed by over a quarter at 3 of 36 sites of Pd and 12 of 55 of Pt.", "At Pd1, Pd2, Pd3, Pd4 and Zn, a coarser mesh of k-points may change the gradient by up to a quarter, or by 0.04 × 10²¹ V/m² where it is small."]}, "run_times": {"this_property": ["Our DFT code, r²SCAN single point with electric field gradients (12 atoms, 1,024 k-points): 11 s on 16 vCPUs (AMD EPYC).", "Our DFT code, r²SCAN single point with electric field gradients (12 atoms, 486 k-points): 34 s on 4 vCPUs (AMD EPYC).", "Our DFT code, r²SCAN single point (12 atoms, 486 k-points): 45 s on 4 vCPUs (AMD EPYC).", "Together these used 8.2 vCPU-minutes."]}}